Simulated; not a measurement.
{"formula": "Mg2PdGa2", "space_group": "C2/m", "property": "surface energy and work function", "of": {"face": "(0 0 1)", "termination": "MgGa, with MgPd at 1.97 Å beneath it as cut"}, "method": {"name": "r²SCAN on a slab", "program": "dft", "known_error": "In our r²SCAN tests, work functions were 0.2 eV too low on average and up to 0.7 (37 faces of 16 crystals), and five elements' mean surface energies within 21% of measurement; compounds' are untested."}, "notes": ["The surface stress is rough: in our test on one face of a metal, it went from 0.8 to 1.9 N/m with the mesh and the thickness.", "The cut breaks 19.8 Mg–Ga (2.93 Å), 5.0 Ga–Ga (2.51 Å) and 5.0 Mg–Mg (3.38 Å) bonds per nm², for the two new faces together.", "The slab is bare and stoichiometric. A learned potential (PET-OMat) chose its cut and starting positions, from which r²SCAN relaxed it. A reconstruction may have been missed, and no other thickness was tried."], "values": {"surface_energy_J_per_m2": 0.91, "work_function_eV": 3.9, "tensile_surface_stress_averaged_over_directions_N_per_m": 0.3, "outer_atoms_move_out_from_slab_middle_A": {"Mg": -0.14, "Ga": -0.07}}, "structure": {"cell": {"a": 9.757, "b": 4.139, "c": 9.953, "beta": 114.69}, "sites": [["Mg", "4i", -0.0003, 0, 0.3256], ["Mg", "4i", 0.1857, 0, 0.1142], ["Pd", "4i", 0.2868, 0, 0.6689], ["Ga", "4i", 0.3533, 0, 0.4431], ["Ga", "4i", 0.465, 0, 0.1077]], "relaxed_in": "r²SCAN", "starting_structure": "a calculated one from the Alexandria database", "slab": {"atoms": 20, "thickness_A": 18.1, "surface_cell": {"a": 4.14, "b": 5.3, "gamma": 113.0}}}, "ground_state": {"method": "r²SCAN", "program": "dft", "energy_above_hull_meV_per_atom": 28, "magnetic_order": "none"}, "run_times": {"this_property": ["The learned potential PET-OMat, first guess at the structure, which DFT may not use (10 atoms): 13 s on 4 vCPUs (AMD EPYC).", "The learned potential PET-OMat, screening and relaxations of candidate slabs, 3 runs (at most 112 atoms): from 40 s (1 face) to 6.6 min (14 faces) on 16 vCPUs, summing to 8.2 min.", "r²SCAN relaxation in a fixed cell, 3 runs (cell with vacuum): from 44 s (20 atoms, 81 k-points, 4 steps) to 3.6 min (60 atoms, 16 k-points, 7 steps) on 16 vCPUs (Intel Xeon), summing to 6.3 min.", "r²SCAN single point, 6 runs: from 20 s (20 atoms, 196 k-points, cell with vacuum) to 2.3 min (30 atoms, 84 k-points, cell with vacuum) on 16 vCPUs, summing to 6.3 min.", "Together these used 5.6 vCPU-hours.", "These runs were for 3 cuts of its faces together."]}}